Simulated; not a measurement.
{"formula": "Cs2CaPaSe4", "space_group": "P2/m", "property": "relaxed structure and formation energy", "method": {"name": "r²SCAN+rVV10", "program": "dft", "known_error": "On compounds of Pa to Cm in our tests, with or without rVV10, it missed over 50 measured formation enthalpies by 0.07 to 0.08 eV per atom and 147 volumes by 2.2% on average. Its competing phases and elements may have used any of our builds. Put on one zero, their energies agreed within 0.13 meV per atom in nine of ten, but about one magnetic run in fifty ended in another state."}, "notes": ["A learned potential took the relaxation's first steps, and DFT finished it. No distortion of lower symmetry was looked for, except any that an order of spins or orbitals brings, so the crystal may be unstable against one.", "The values with spin–orbit coupling rest on a further run, with no atom moved and the spins started along c. All the others leave it out. With Pa to Cm we haven't tested the coupling's effect on the formation energy against measurement, and it can differ much between functionals and between programs.", "The hull is built from a list of measured and predicted phases of these elements, in the same method. Most of those were relaxed by a learned potential and then loosely by DFT, which in a few left the potential's cell as it was.", "In our tests the cohesive energies of Th to Cm missed by up to 1 eV per atom.", "A label such as Cs1 counts that element's sites, in the structure's order.", "The formation energy is relative to bcc Cs, fcc Ca, tetragonal Pa and trigonal Se.", "Our list of phases has no other structure of this formula, so none was compared.", "Few compounds of Pa have been made, so a missing competing phase is likelier than usual.", "A partly filled 5f shell has several states in r²SCAN, and a calculation can end in one that is up to 0.1 eV per atom above the lowest, with another gap and another ranking of the magnetic orders.", "The moments on protactinium are the spins alone, without the orbital moment, which opposes the spin and is usually as large or larger. The real moments on protactinium, and their order, may be quite different, or they may vanish.", "Protactinium has no stable isotope, so this crystal is radioactive.", "Its gap is called direct or indirect in the zone of the magnetic cell, which is twice as large as the crystal's primitive cell and folds its bands. r²SCAN puts the filled 5f levels of protactinium too high and the empty ones too low, so the real gap may be much wider than r²SCAN's.", "With spin–orbit coupling a gap in r²SCAN+rVV10 is usually too narrow, so it needn't be nearer the real one than the gap without.", "r²SCAN+rVV10 can choose the wrong magnetic order, or give one to a crystal that really has none."], "values": {"formation_energy_eV_per_atom": -1.818, "energy_above_hull_meV_per_atom": 0, "cohesive_energy_eV_per_atom": 4.5, "band_gap_eV": 0.74, "gap_is_direct": true, "least_direct_gap_eV": 0.74, "density_g_per_cm3": 5.3, "volume_Å3_per_atom": 33.38, "magnetic_order": "antiferromagnetic", "kind_of_order_is_decided_in_this_method": true, "net_moment_μB_per_formula_unit": 0.0, "formation_energy_with_spin_orbit_eV_per_atom": -1.817, "band_gap_with_spin_orbit_eV": 0.58, "dimensions_of_bonding": 3, "is_polar": false, "nearest_neighbours_Å": {"Pa–Se": 2.84, "Ca–Se": 2.98, "Cs–Se": 3.54}, "neighbours": {"Cs1": "6 Se (4 at 3.61 and 2 at 3.66 Å)", "Cs2": "6 Se (2 at 3.54 and 4 at 3.57 Å)", "Ca": "6 Se (4 at 2.98 and 2 at 2.99 Å) [CaSe₆ octahedron, angles 84 to 96°]", "Pa": "6 Se (2 at 2.84 and 4 at 2.92 Å) [PaSe₆ octahedron, angles 84 to 96°]", "Se1": "1 Pa at 2.84 Å, 2 Ca at 2.98 Å and 3 Cs (2 at 3.57 and 1 at 3.66 Å)", "Se2": "2 Pa at 2.92 Å, 1 Ca at 2.99 Å and 3 Cs (1 at 3.54 and 2 at 3.61 Å)"}, "lowest_mixture_of_other_formulas": [{"formula": "Cs2PaSe3", "space_group": "C2/m", "share_of_atoms": 0.75, "formation_energy_eV_per_atom": -1.623, "structure_is_by_analogy": true}, {"formula": "CaSe", "space_group": "Fm-3m", "share_of_atoms": 0.25, "formation_energy_eV_per_atom": -2.337, "structure_is_from": "the Materials Project"}], "energy_above_that_mixture_meV_per_atom": -16}, "structure": {"cell": {"a": 7.418, "b": 4.339, "c": 8.666, "beta": 106.77}, "sites": [["Cs", "1a", 0, 0, 0], ["Cs", "1e", 0.5, 0.5, 0], ["Ca", "1f", 0, 0.5, 0.5], ["Pa", "1g", 0.5, 0, 0.5], ["Se", "2m", 0.2424, 0, 0.6873], ["Se", "2n", 0.2796, 0.5, 0.3115]], "relaxed_in": "r²SCAN+rVV10", "before_relaxation": {"source": "a calculated one from the Alexandria database", "space_group": "P2/m", "cell": {"a": 7.541, "b": 4.372, "c": 8.728, "beta": 106.82}, "sites": [["Cs", "1a", 0, 0, 0], ["Cs", "1e", 0.5, 0.5, 0], ["Ca", "1f", 0, 0.5, 0.5], ["Pa", "1g", 0.5, 0, 0.5], ["Se", "2m", 0.2445, 0, 0.6854], ["Se", "2n", 0.2822, 0.5, 0.3135]]}}, "notes_on_the_results": {"notes": ["Through its 6 Se, Ca shares edges with 2 Ca and 4 Pa. Through its 6 Se, Pa shares edges with 4 Ca and 2 Pa. That count leaves out Cs.", "The relaxed crystal is itself among the listed phases, one from Alexandria.", "Spin–orbit coupling changes the gap by at most a third, and on average narrows the direct gaps by under a third of the least one, so the bands are taken not to be inverted by it."]}, "run_times": {"relaxation_and_ground_state": ["The learned potential PET-MAD, first guess at the structure, which DFT may not use (8 atoms): 13 s on 4 vCPUs (Intel Xeon).", "r²SCAN+rVV10 single point, 2 runs (8 atoms): 18 s (72 k-points, light settings) and 20 s (36 k-points, spin-polarised) on 4 vCPUs (Intel Xeon).", "r²SCAN+rVV10 relaxation, 4 runs (spin-polarised): from 1.9 min to 5.4 min (both of those: 16 atoms, 48 k-points, 3 steps) on 16 vCPUs (Intel Xeon), summing to 13 min.", "r²SCAN+rVV10 single point, 13 runs (spin-polarised): from 20 s (16 atoms, 36 k-points, light settings) to 5.2 min (8 atoms, 144 k-points) on 16 vCPUs (Intel Xeon), summing to 18 min.", "r²SCAN+rVV10 single point, 4 runs (8 atoms, spin-polarised, light settings): from 41 s to 77 s (both of those: 72 k-points) on 4 vCPUs (Intel Xeon), summing to 3.6 min.", "r²SCAN+rVV10 single point with band energies, 3 runs (16 atoms, spin-polarised): from 46 s (24 k-points, bands at 12 k-points) to 2.0 min (75 k-points, bands at 90 k-points) on 16 vCPUs (Intel Xeon), summing to 4.0 min.", "r²SCAN+rVV10+SOC single point with band energies, 2 runs (16 atoms, 24 k-points): 51 s (bands at 12 k-points) and 1.8 min (with a search for the band edges over many further k-points) on 16 vCPUs (Intel Xeon).", "Together these used 10 vCPU-hours."]}}